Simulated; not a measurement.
{"material": "amorphous GaScO₃ on GaN", "family": "amorphous insulators on GaN and silicon carbide", "design": {"channel": "GaN", "host": "Ga", "guest": "Sc", "share": 0.5, "nitrogen": 0}, "what": "one periodic stack of amorphous GaScO₃ and GaN(0001), with two interfaces", "formula": "Ga144Sc24H18N120O81", "method": "Quenched from the melt with the learned potential PET-MAD, and partly relaxed in r²SCAN with the channel's inner planes held. The barriers use this stack's line-up, HSE06 edges for the channel, and dielectric-dependent PBE0 edges for the vibrating glass. The channel is two mirrored halves, whose backs are capped with hydrogen and face each other across a gap.", "check_against_measurements": {"summary": "Barriers for holes were compared with 18 photoemission values from three groups, mostly of simple oxides on GaN. A change of insulator within one group's values was 0.63 eV off, against 1.03 eV for predicting no change, but among the metal oxides alone it was hardly better than predicting no change. Barriers for electrons failed the same check (1.6 eV off, no better than no change), and oxynitrides, the interface's own dipole and the other properties are unchecked.", "properties": {"barrier for holes": {"bar": "missed, with an error in a change of 0.63 eV, where 0.5 was allowed and predicting no change gives 1.03", "least_change_taken_as_resolved": "0.65 eV"}}, "failed": {"barrier for electrons": "an error in a change of 1.63 eV, against a bar of 0.50 and 1.60 for predicting no change"}}, "known_limit": "Against 12 measured cases on GaN and SiC, ten of this method's conduction edges were within about 0.8 eV, as often high as low. MgO's was about 3 eV too low, and that of an oxide of Al and Ti 1.5 eV too high. So a change in the barrier for electrons between insulators was no better than predicting none.", "caveats": ["By our own rule, a cell is partly crystallised if its cations' strongest Bragg peak is over half a perfect crystal's. Glassy ones have 0.15 to 0.4 of it, and some lie between.", "The hybrid's gaps of these glasses can miss those of real films by about 2 eV either way. Silica's is 9.9 eV against a measured 8.9 (Afanas'ev and Stesmans, 2000), and MgO's barriers on GaN are 2.3 eV for holes and 0.1 for electrons, against a measured 1.2 and 2.8 (Supardan and colleagues, 2019)."], "against_photoemission": "This very pair wasn't compared. In the check's Ga₂O₃ on GaN, the insulator's conduction edge over the channel's valence edge is 0.38 eV below one group's measured value, and the barrier for holes is within 0.1 eV of one group's measured value. This design may miss by another amount.", "quench_ps": 13.8, "partly_crystallised": false, "strongest_bragg_peak_of_the_cations": 0.305, "barriers_ev": {"electrons": 2.028, "holes": 0.249}, "r2scan_gap_at_one_k_point_ev": 1.377, "largest_force_left_ev_angstrom": 0.127, "structure_from_learned_potential": {"lattice_angstrom": [[9.567, 5.524, 0.0], [-9.567, 5.524, 0.0], [0.0, 0.0, 46.225]], "sites_fractional": [["Ga", 0.9993, 0.4969, 0.6065], ["Ga", 0.1722, 0.8348, 0.606], ["Ga", 0.0009, 0.0008, 0.6057], ["Ga", 0.1695, 0.3323, 0.6076], ["Ga", 0.3375, 0.6675, 0.6078], ["Ga", 0.334, 0.1662, 0.6067], ["Ga", 0.5028, 0.5001, 0.606], ["Ga", 0.6687, 0.833, 0.6069], ["Ga", 0.5018, 0.0002, 0.6093], ["Ga", 0.6657, 0.3276, 0.6088], ["Ga", 0.8326, 0.6646, 0.6056], ["Ga", 0.8341, 0.1635, 0.6069], ["N", 0.1679, 0.6648, 0.5934], ["N", 0.3378, 0.0016, 0.5932], ["N", 0.1685, 0.1668, 0.5927], ["N", 0.3347, 0.5, 0.5933], ["N", 0.5027, 0.8354, 0.5938], ["N", 0.5025, 0.3321, 0.5934], ["N", 0.6675, 0.6671, 0.5926], ["N", 0.8329, 0.9979, 0.5923], ["N", 0.6671, 0.1637, 0.5937], ["N", 0.8316, 0.4961, 0.5934], ["N", 0.0025, 0.8317, 0.593], ["N", 0.0021, 0.3314, 0.5934], ["Ga", 0.1669, 0.6662, 0.551], ["Ga", 0.3347, 0.0005, 0.5509], ["Ga", 0.1671, 0.1669, 0.5507], ["Ga", 0.3332, 0.5001, 0.551], ["Ga", 0.5004, 0.8342, 0.5514], ["Ga", 0.5008, 0.333, 0.5511], ["Ga", 0.6666, 0.667, 0.5505], ["Ga", 0.8329, 0.9997, 0.5505], ["Ga", 0.6664, 0.1661, 0.5514], ["Ga", 0.8327, 0.4988, 0.551], ["Ga", 0.0005, 0.8332, 0.5507], ["Ga", 0.0004, 0.3329, 0.551], ["N", 0.0, 0.5, 0.5369], ["N", 0.1667, 0.8333, 0.5369], ["N", 0.0, 0.0, 0.5369], ["N", 0.1667, 0.3333, 0.5369], ["N", 0.3333, 0.6667, 0.5369], ["N", 0.3333, 0.1667, 0.5369], ["N", 0.5, 0.5, 0.5369], ["N", 0.6667, 0.8333, 0.5369], ["N", 0.5, 0.0, 0.5369], ["N", 0.6667, 0.3333, 0.5369], ["N", 0.8333, 0.6667, 0.5369], ["N", 0.8333, 0.1667, 0.5369], ["Ga", 0.0, 0.5, 0.4946], ["Ga", 0.1667, 0.8333, 0.4946], ["Ga", 0.0, 0.0, 0.4946], ["Ga", 0.1667, 0.3333, 0.4946], ["Ga", 0.3333, 0.6667, 0.4946], ["Ga", 0.3333, 0.1667, 0.4946], ["Ga", 0.5, 0.5, 0.4946], ["Ga", 0.6667, 0.8333, 0.4946], ["Ga", 0.5, 0.0, 0.4946], ["Ga", 0.6667, 0.3333, 0.4946], ["Ga", 0.8333, 0.6667, 0.4946], ["Ga", 0.8333, 0.1667, 0.4946], ["N", 0.1667, 0.6667, 0.4808], ["N", 0.3333, 1.0, 0.4808], ["N", 0.1667, 0.1667, 0.4808], ["N", 0.3333, 0.5, 0.4808], ["N", 0.5, 0.8333, 0.4808], ["N", 0.5, 0.3333, 0.4808], ["N", 0.6667, 0.6667, 0.4808], ["N", 0.8333, 1.0, 0.4808], ["N", 0.6667, 0.1667, 0.4808], ["N", 0.8333, 0.5, 0.4808], ["N", 0.0, 0.8333, 0.4808], ["N", 1.0, 0.3333, 0.4808], ["Ga", 0.1667, 0.6667, 0.4384], ["Ga", 0.3333, 1.0, 0.4384], ["Ga", 0.1667, 0.1667, 0.4384], ["Ga", 0.3333, 0.5, 0.4384], ["Ga", 0.5, 0.8333, 0.4384], ["Ga", 0.5, 0.3333, 0.4384], ["Ga", 0.6667, 0.6667, 0.4384], ["Ga", 0.8333, 1.0, 0.4384], ["Ga", 0.6667, 0.1667, 0.4384], ["Ga", 0.8333, 0.5, 0.4384], ["Ga", 0.0, 0.8333, 0.4384], ["Ga", 1.0, 0.3333, 0.4384], ["N", 0.0, 0.5, 0.4246], ["N", 0.1667, 0.8333, 0.4246], ["N", 0.0, 0.0, 0.4246], ["N", 0.1667, 0.3333, 0.4246], ["N", 0.3333, 0.6667, 0.4246], ["N", 0.3333, 0.1667, 0.4246], ["N", 0.5, 0.5, 0.4246], ["N", 0.6667, 0.8333, 0.4246], ["N", 0.5, 0.0, 0.4246], ["N", 0.6667, 0.3333, 0.4246], ["N", 0.8333, 0.6667, 0.4246], ["N", 0.8333, 0.1667, 0.4246], ["Ga", 0.0, 0.5, 0.3822], ["Ga", 0.1667, 0.8333, 0.3822], ["Ga", 0.0, 0.0, 0.3822], ["Ga", 0.1667, 0.3333, 0.3822], ["Ga", 0.3333, 0.6667, 0.3822], ["Ga", 0.3333, 0.1667, 0.3822], ["Ga", 0.5, 0.5, 0.3822], ["Ga", 0.6667, 0.8333, 0.3822], ["Ga", 0.5, 0.0, 0.3822], ["Ga", 0.6667, 0.3333, 0.3822], ["Ga", 0.8333, 0.6667, 0.3822], ["Ga", 0.8333, 0.1667, 0.3822], ["N", 0.1667, 0.6667, 0.3684], ["N", 0.3333, 1.0, 0.3684], ["N", 0.1667, 0.1667, 0.3684], ["N", 0.3333, 0.5, 0.3684], ["N", 0.5, 0.8333, 0.3684], ["N", 0.5, 0.3333, 0.3684], ["N", 0.6667, 0.6667, 0.3684], ["N", 0.8333, 1.0, 0.3684], ["N", 0.6667, 0.1667, 0.3684], ["N", 0.8333, 0.5, 0.3684], ["N", 0.0, 0.8333, 0.3684], ["N", 1.0, 0.3333, 0.3684], ["H", 0.3333, 1.0, 0.3463], ["H", 0.1667, 0.1667, 0.3463], ["H", 0.3333, 0.5, 0.3463], ["H", 0.5, 0.8333, 0.3463], ["H", 0.6667, 0.6667, 0.3463], ["H", 0.6667, 0.1667, 0.3463], ["H", 0.8333, 0.5, 0.3463], ["H", 0.0, 0.8333, 0.3463], ["H", 1.0, 0.3333, 0.3463], ["Ga", 0.9956, 0.5008, 0.9976], ["Ga", 0.1641, 0.8367, 0.9997], ["Ga", 0.9929, 0.9978, 0.0019], ["Ga", 0.1668, 0.3316, 0.0013], ["Ga", 0.328, 0.6661, 0.0027], ["Ga", 0.3297, 0.1671, 0.0011], ["Ga", 0.4986, 0.5033, 0.0008], ["Ga", 0.6639, 0.8348, 0.9993], ["Ga", 0.4936, 0.9996, 0.0022], ["Ga", 0.6643, 0.3331, 0.0079], ["Ga", 0.8368, 0.6674, 0.9987], ["Ga", 0.8304, 0.1639, 0.9987], ["N", 0.16, 0.6678, 0.0135], ["N", 0.3304, 0.0021, 0.0147], ["N", 0.1635, 0.1635, 0.0149], ["N", 0.3319, 0.4994, 0.0152], ["N", 0.4978, 0.8346, 0.0144], ["N", 0.4978, 0.3358, 0.0142], ["N", 0.6681, 0.669, 0.0123], ["N", 0.8257, 0.9989, 0.0147], ["N", 0.6652, 0.1659, 0.014], ["N", 0.8313, 0.4987, 0.0142], ["N", 0.9986, 0.8337, 0.0147], ["N", 0.9968, 0.3327, 0.0123], ["Ga", 0.1652, 0.667, 0.0559], ["Ga", 0.3322, 0.9997, 0.0567], ["Ga", 0.1658, 0.1659, 0.0567], ["Ga", 0.3329, 0.4996, 0.0569], ["Ga", 0.5004, 0.8332, 0.0565], ["Ga", 0.4981, 0.3337, 0.0573], ["Ga", 0.6678, 0.6678, 0.0555], ["Ga", 0.8321, 0.9996, 0.0564], ["Ga", 0.6674, 0.1651, 0.0571], ["Ga", 0.8357, 0.5023, 0.0568], ["Ga", 0.0003, 0.8335, 0.0563], ["Ga", 0.9994, 0.3334, 0.0553], ["N", 0.0, 0.5, 0.07], ["N", 0.1667, 0.8333, 0.07], ["N", 0.0, 0.0, 0.07], ["N", 0.1667, 0.3333, 0.07], ["N", 0.3333, 0.6667, 0.07], ["N", 0.3333, 0.1667, 0.07], ["N", 0.5, 0.5, 0.07], ["N", 0.6667, 0.8333, 0.07], ["N", 0.5, 0.0, 0.07], ["N", 0.6667, 0.3333, 0.07], ["N", 0.8333, 0.6667, 0.07], ["N", 0.8333, 0.1667, 0.07], ["Ga", 0.0, 0.5, 0.1124], ["Ga", 0.1667, 0.8333, 0.1124], ["Ga", 0.0, 0.0, 0.1124], ["Ga", 0.1667, 0.3333, 0.1124], ["Ga", 0.3333, 0.6667, 0.1124], ["Ga", 0.3333, 0.1667, 0.1124], ["Ga", 0.5, 0.5, 0.1124], ["Ga", 0.6667, 0.8333, 0.1124], ["Ga", 0.5, 0.0, 0.1124], ["Ga", 0.6667, 0.3333, 0.1124], ["Ga", 0.8333, 0.6667, 0.1124], ["Ga", 0.8333, 0.1667, 0.1124], ["N", 0.1667, 0.6667, 0.1262], ["N", 0.3333, 1.0, 0.1262], ["N", 0.1667, 0.1667, 0.1262], ["N", 0.3333, 0.5, 0.1262], ["N", 0.5, 0.8333, 0.1262], ["N", 0.5, 0.3333, 0.1262], ["N", 0.6667, 0.6667, 0.1262], ["N", 0.8333, 1.0, 0.1262], ["N", 0.6667, 0.1667, 0.1262], ["N", 0.8333, 0.5, 0.1262], ["N", 0.0, 0.8333, 0.1262], ["N", 1.0, 0.3333, 0.1262], ["Ga", 0.1667, 0.6667, 0.1686], ["Ga", 0.3333, 1.0, 0.1686], ["Ga", 0.1667, 0.1667, 0.1686], ["Ga", 0.3333, 0.5, 0.1686], ["Ga", 0.5, 0.8333, 0.1686], ["Ga", 0.5, 0.3333, 0.1686], ["Ga", 0.6667, 0.6667, 0.1686], ["Ga", 0.8333, 1.0, 0.1686], ["Ga", 0.6667, 0.1667, 0.1686], ["Ga", 0.8333, 0.5, 0.1686], ["Ga", 0.0, 0.8333, 0.1686], ["Ga", 1.0, 0.3333, 0.1686], ["N", 0.0, 0.5, 0.1824], ["N", 0.1667, 0.8333, 0.1824], ["N", 0.0, 0.0, 0.1824], ["N", 0.1667, 0.3333, 0.1824], ["N", 0.3333, 0.6667, 0.1824], ["N", 0.3333, 0.1667, 0.1824], ["N", 0.5, 0.5, 0.1824], ["N", 0.6667, 0.8333, 0.1824], ["N", 0.5, 0.0, 0.1824], ["N", 0.6667, 0.3333, 0.1824], ["N", 0.8333, 0.6667, 0.1824], ["N", 0.8333, 0.1667, 0.1824], ["Ga", 0.0, 0.5, 0.2247], ["Ga", 0.1667, 0.8333, 0.2247], ["Ga", 0.0, 0.0, 0.2247], ["Ga", 0.1667, 0.3333, 0.2247], ["Ga", 0.3333, 0.6667, 0.2247], ["Ga", 0.3333, 0.1667, 0.2247], ["Ga", 0.5, 0.5, 0.2247], ["Ga", 0.6667, 0.8333, 0.2247], ["Ga", 0.5, 0.0, 0.2247], ["Ga", 0.6667, 0.3333, 0.2247], ["Ga", 0.8333, 0.6667, 0.2247], ["Ga", 0.8333, 0.1667, 0.2247], ["N", 0.1667, 0.6667, 0.2386], ["N", 0.3333, 1.0, 0.2386], ["N", 0.1667, 0.1667, 0.2386], ["N", 0.3333, 0.5, 0.2386], ["N", 0.5, 0.8333, 0.2386], ["N", 0.5, 0.3333, 0.2386], ["N", 0.6667, 0.6667, 0.2386], ["N", 0.8333, 1.0, 0.2386], ["N", 0.6667, 0.1667, 0.2386], ["N", 0.8333, 0.5, 0.2386], ["N", 0.0, 0.8333, 0.2386], ["N", 1.0, 0.3333, 0.2386], ["H", 0.3333, 1.0, 0.2607], ["H", 0.1667, 0.1667, 0.2607], ["H", 0.3333, 0.5, 0.2607], ["H", 0.5, 0.8333, 0.2607], ["H", 0.6667, 0.6667, 0.2607], ["H", 0.6667, 0.1667, 0.2607], ["H", 0.8333, 0.5, 0.2607], ["H", 0.0, 0.8333, 0.2607], ["H", 1.0, 0.3333, 0.2607], ["Sc", 0.3607, 0.3146, 0.8223], ["O", 0.367, 0.5832, 0.9132], ["O", 0.9992, 0.6692, 0.6916], ["Ga", 0.3389, 0.3338, 0.9438], ["O", 0.6713, 0.0044, 0.6929], ["O", 0.99, 0.8222, 0.7404], ["O", 0.3035, 0.7817, 0.86], ["O", 0.8414, 0.1503, 0.6466], ["O", 0.6763, 0.3616, 0.8108], ["Sc", 0.0045, 0.3148, 0.6717], ["O", 0.1133, 0.7597, 0.7984], ["O", 0.6932, 0.1062, 0.8], ["Sc", 0.0916, 0.2116, 0.7701], ["Sc", 0.3836, 0.2008, 0.7286], ["Sc", 0.9444, 0.3122, 0.8848], ["Ga", 0.9719, 0.7146, 0.8246], ["O", 0.3203, 0.3153, 0.9046], ["O", 0.8215, 0.6586, 0.646], ["O", 0.373, 0.1674, 0.7999], ["Ga", 0.8383, 0.7232, 0.876], ["Ga", 0.3475, 0.3416, 0.6625], ["Sc", 0.0313, 0.0105, 0.7181], ["Sc", 0.0028, 0.8317, 0.6659], ["O", 0.9083, 0.7088, 0.9097], ["O", 0.2521, 0.3521, 0.7948], ["O", 0.4913, 0.0184, 0.9619], ["Sc", 0.8603, 0.834, 0.7737], ["O", 0.2421, 0.6027, 0.8044], ["O", 0.9824, 0.9846, 0.6448], ["O", 0.8047, 0.1289, 0.959], ["O", 0.3387, 0.0452, 0.9034], ["O", 0.7025, 0.6718, 0.7502], ["O", 0.9969, 0.4904, 0.6469], ["Ga", 0.9222, 0.5565, 0.9249], ["O", 0.9773, 0.5853, 0.8494], ["O", 0.1849, 0.8478, 0.6464], ["O", 0.1481, 0.6316, 0.7457], ["Sc", 0.702, 0.9435, 0.8819], ["O", 0.8293, 0.3228, 0.693], ["Ga", 0.8357, 0.9898, 0.6664], ["O", 0.7923, 0.8861, 0.8157], ["O", 0.8501, 0.2866, 0.8469], ["O", 0.3347, 0.1734, 0.647], ["O", 0.3235, 0.6533, 0.9636], ["O", 0.539, 0.6702, 0.6951], ["O", 0.8906, 0.0115, 0.7499], ["O", 0.8279, 0.5143, 0.7458], ["Ga", 0.8726, 0.2583, 0.8085], ["O", 0.3795, 0.3544, 0.7006], ["Sc", 0.3851, 0.5542, 0.7866], ["Ga", 0.835, 0.6604, 0.7239], ["O", 0.7563, 0.1848, 0.7453], ["Ga", 0.5149, 0.5227, 0.7219], ["O", 0.5206, 0.383, 0.7469], ["Sc", 0.7424, 0.39, 0.8538], ["O", 0.5646, 0.9626, 0.9078], ["O", 0.3813, 0.946, 0.811], ["O", 0.5067, 0.4988, 0.646], ["Sc", 0.6256, 0.6438, 0.834], ["O", 0.9562, 0.981, 0.9633], ["O", 0.9382, 0.4183, 0.7866], ["O", 0.1846, 0.8874, 0.9602], ["Sc", 0.1805, 0.8209, 0.7258], ["Sc", 0.5426, 0.1558, 0.8125], ["O", 0.3804, 0.5557, 0.7437], ["O", 0.1885, 0.1575, 0.7408], ["Ga", 0.8003, 0.077, 0.7244], ["O", 0.8337, 0.4044, 0.8995], ["O", 0.6715, 0.8263, 0.648], ["Sc", 0.0102, 0.0291, 0.8296], ["Ga", 0.2443, 0.9745, 0.7887], ["Sc", 0.4549, 0.9945, 0.8731], ["Ga", 0.337, 0.0244, 0.6688], ["Sc", 0.8242, 0.4853, 0.6714], ["O", 0.1808, 0.3108, 0.9623], ["O", 0.6228, 0.8276, 0.9581], ["O", 0.2977, 0.9821, 0.7507], ["O", 0.873, 0.1042, 0.8968], ["O", 0.1474, 0.4906, 0.6926], ["O", 0.0855, 0.0404, 0.9148], ["Sc", 0.1717, 0.6582, 0.669], ["Ga", 0.3451, 0.0285, 0.9427], ["O", 0.074, 0.9827, 0.7944], ["O", 0.9798, 0.1732, 0.8089], ["O", 0.9955, 0.4994, 0.9582], ["O", 0.3158, 0.8003, 0.6972], ["O", 0.7185, 0.558, 0.8577], ["Sc", 0.1674, 0.5267, 0.9343], ["Ga", 0.3167, 0.4639, 0.8814], ["O", 0.175, 0.9714, 0.6944], ["O", 0.1816, 0.3298, 0.6479], ["O", 0.203, 0.1612, 0.8522], ["O", 0.8829, 0.6703, 0.9614], ["Ga", 0.6337, 0.0001, 0.9441], ["O", 0.8638, 0.8554, 0.6915], ["Sc", 0.005, 0.8586, 0.9398], ["O", 0.0666, 0.3465, 0.7454], ["Ga", 0.6441, 0.1642, 0.6764], ["O", 0.0579, 0.3354, 0.9203], ["O", 0.3453, 0.69, 0.6472], ["O", 0.5094, 0.7546, 0.811], ["Ga", 0.351, 0.7743, 0.8213], ["O", 0.6996, 0.5507, 0.6956], ["O", 0.9526, 0.1329, 0.6963], ["Ga", 0.6604, 0.9396, 0.8138], ["Sc", 0.6804, 0.4885, 0.7768], ["Sc", 0.4913, 0.8139, 0.6781], ["O", 0.1104, 0.6369, 0.9097], ["O", 0.9811, 0.8472, 0.8516], ["Ga", 0.2321, 0.1288, 0.8894], ["O", 0.4281, 0.4892, 0.8514], ["O", 0.5436, 0.1868, 0.8563], ["O", 0.152, 0.4625, 0.871], ["O", 0.4793, 0.1375, 0.6962], ["Ga", 0.6577, 0.655, 0.6674], ["Ga", 0.4753, 0.6582, 0.9447], ["Ga", 0.0936, 0.5924, 0.7841], ["O", 0.4862, 0.5027, 0.9599], ["Ga", 0.2082, 0.5111, 0.7296], ["O", 0.5281, 0.5072, 0.8019], ["Ga", 0.1362, 0.6255, 0.8698], ["Sc", 0.891, 0.3751, 0.74], ["O", 0.8162, 0.6683, 0.8024], ["Sc", 0.989, 0.1434, 0.9337], ["O", 0.6777, 0.3155, 0.6486], ["O", 0.6992, 0.7696, 0.8762], ["O", 0.5968, 0.9616, 0.8505], ["O", 0.3623, 0.1908, 0.9608], ["O", 0.495, 0.0068, 0.6503]]}, "structure_after_r2scan": {"lattice_angstrom": [[9.567, 5.524, 0.0], [-9.567, 5.524, 0.0], [0.0, 0.0, 46.225]], "sites_fractional": [["Ga", 0.9995, 0.4973, 0.6065], ["Ga", 0.1719, 0.8349, 0.6058], ["Ga", 0.0005, 0.0008, 0.6055], ["Ga", 0.1695, 0.3324, 0.6075], ["Ga", 0.3375, 0.668, 0.6077], ["Ga", 0.334, 0.1661, 0.6067], ["Ga", 0.5031, 0.5004, 0.606], ["Ga", 0.6685, 0.8332, 0.6068], ["Ga", 0.5018, 0.0006, 0.6092], ["Ga", 0.6659, 0.328, 0.6088], ["Ga", 0.8326, 0.6646, 0.6055], ["Ga", 0.8342, 0.1638, 0.6067], ["N", 0.1681, 0.6652, 0.5934], ["N", 0.3379, 0.0018, 0.5932], ["N", 0.1685, 0.1667, 0.5926], ["N", 0.3351, 0.5006, 0.5933], ["N", 0.5027, 0.8357, 0.5937], ["N", 0.5025, 0.3323, 0.5933], ["N", 0.6677, 0.6675, 0.5925], ["N", 0.8327, 0.998, 0.5921], ["N", 0.6672, 0.1641, 0.5936], ["N", 0.8318, 0.4962, 0.5933], ["N", 0.0022, 0.8319, 0.5928], ["N", 0.0024, 0.3318, 0.5934], ["Ga", 0.167, 0.6663, 0.5511], ["Ga", 0.3347, 0.0007, 0.551], ["Ga", 0.1672, 0.1671, 0.5508], ["Ga", 0.3332, 0.5002, 0.5512], ["Ga", 0.5005, 0.8343, 0.5514], ["Ga", 0.5008, 0.3331, 0.5512], ["Ga", 0.6666, 0.6671, 0.5506], ["Ga", 0.8328, 0.9997, 0.5506], ["Ga", 0.6663, 0.1661, 0.5515], ["Ga", 0.8326, 0.4988, 0.5511], ["Ga", 0.0004, 0.8332, 0.5508], ["Ga", 0.0005, 0.3329, 0.5512], ["N", 0.0, 0.5, 0.5369], ["N", 0.1667, 0.8333, 0.5369], ["N", 0.0, 0.0, 0.5369], ["N", 0.1667, 0.3333, 0.5369], ["N", 0.3333, 0.6667, 0.5369], ["N", 0.3333, 0.1667, 0.5369], ["N", 0.5, 0.5, 0.5369], ["N", 0.6667, 0.8333, 0.5369], ["N", 0.5, 0.0, 0.5369], ["N", 0.6667, 0.3333, 0.5369], ["N", 0.8333, 0.6667, 0.5369], ["N", 0.8333, 0.1667, 0.5369], ["Ga", 0.0, 0.5, 0.4946], ["Ga", 0.1667, 0.8333, 0.4946], ["Ga", 0.0, 0.0, 0.4946], ["Ga", 0.1667, 0.3333, 0.4946], ["Ga", 0.3333, 0.6667, 0.4946], ["Ga", 0.3333, 0.1667, 0.4946], ["Ga", 0.5, 0.5, 0.4946], ["Ga", 0.6667, 0.8333, 0.4946], ["Ga", 0.5, 0.0, 0.4946], ["Ga", 0.6667, 0.3333, 0.4946], ["Ga", 0.8333, 0.6667, 0.4946], ["Ga", 0.8333, 0.1667, 0.4946], ["N", 0.1667, 0.6667, 0.4808], ["N", 0.3333, 1.0, 0.4808], ["N", 0.1667, 0.1667, 0.4808], ["N", 0.3333, 0.5, 0.4808], ["N", 0.5, 0.8333, 0.4808], ["N", 0.5, 0.3333, 0.4808], ["N", 0.6667, 0.6667, 0.4808], ["N", 0.8333, 1.0, 0.4808], ["N", 0.6667, 0.1667, 0.4808], ["N", 0.8333, 0.5, 0.4808], ["N", 0.0, 0.8333, 0.4808], ["N", 1.0, 0.3333, 0.4808], ["Ga", 0.1667, 0.6667, 0.4384], ["Ga", 0.3333, 1.0, 0.4384], ["Ga", 0.1667, 0.1667, 0.4384], ["Ga", 0.3333, 0.5, 0.4384], ["Ga", 0.5, 0.8333, 0.4384], ["Ga", 0.5, 0.3333, 0.4384], ["Ga", 0.6667, 0.6667, 0.4384], ["Ga", 0.8333, 1.0, 0.4384], ["Ga", 0.6667, 0.1667, 0.4384], ["Ga", 0.8333, 0.5, 0.4384], ["Ga", 0.0, 0.8333, 0.4384], ["Ga", 1.0, 0.3333, 0.4384], ["N", 0.0, 0.5, 0.4246], ["N", 0.1667, 0.8333, 0.4246], ["N", 0.0, 0.0, 0.4246], ["N", 0.1667, 0.3333, 0.4246], ["N", 0.3333, 0.6667, 0.4246], ["N", 0.3333, 0.1667, 0.4246], ["N", 0.5, 0.5, 0.4246], ["N", 0.6667, 0.8333, 0.4246], ["N", 0.5, 0.0, 0.4246], ["N", 0.6667, 0.3333, 0.4246], ["N", 0.8333, 0.6667, 0.4246], ["N", 0.8333, 0.1667, 0.4246], ["Ga", 0.0, 0.5, 0.3822], ["Ga", 0.1667, 0.8333, 0.3822], ["Ga", 0.0, 0.0, 0.3822], ["Ga", 0.1667, 0.3333, 0.3822], ["Ga", 0.3333, 0.6667, 0.3822], ["Ga", 0.3333, 0.1667, 0.3822], ["Ga", 0.5, 0.5, 0.3822], ["Ga", 0.6667, 0.8333, 0.3822], ["Ga", 0.5, 0.0, 0.3822], ["Ga", 0.6667, 0.3333, 0.3822], ["Ga", 0.8333, 0.6667, 0.3822], ["Ga", 0.8333, 0.1667, 0.3822], ["N", 0.1667, 0.6667, 0.3684], ["N", 0.3333, 1.0, 0.3684], ["N", 0.1667, 0.1667, 0.3684], ["N", 0.3333, 0.5, 0.3684], ["N", 0.5, 0.8333, 0.3684], ["N", 0.5, 0.3333, 0.3684], ["N", 0.6667, 0.6667, 0.3684], ["N", 0.8333, 1.0, 0.3684], ["N", 0.6667, 0.1667, 0.3684], ["N", 0.8333, 0.5, 0.3684], ["N", 0.0, 0.8333, 0.3684], ["N", 1.0, 0.3333, 0.3684], ["H", 0.3333, 1.0, 0.3463], ["H", 0.1667, 0.1667, 0.3463], ["H", 0.3333, 0.5, 0.3463], ["H", 0.5, 0.8333, 0.3463], ["H", 0.6667, 0.6667, 0.3463], ["H", 0.6667, 0.1667, 0.3463], ["H", 0.8333, 0.5, 0.3463], ["H", 0.0, 0.8333, 0.3463], ["H", 1.0, 0.3333, 0.3463], ["Ga", 0.9986, 0.5023, 0.9969], ["Ga", 0.1658, 0.8383, 0.9991], ["Ga", 0.9939, 0.9984, 0.001], ["Ga", 0.168, 0.3314, 0.0004], ["Ga", 0.3287, 0.6667, 0.002], ["Ga", 0.3309, 0.1678, 0.0004], ["Ga", 0.4995, 0.5038, 0.0002], ["Ga", 0.6655, 0.8359, 0.9987], ["Ga", 0.4944, 0.0, 0.0016], ["Ga", 0.6654, 0.334, 0.0071], ["Ga", 0.8386, 0.668, 0.9977], ["Ga", 0.8316, 0.1649, 0.9982], ["N", 0.162, 0.6696, 0.0133], ["N", 0.332, 0.0033, 0.0145], ["N", 0.1646, 0.1634, 0.0147], ["N", 0.3326, 0.4998, 0.0148], ["N", 0.4989, 0.8351, 0.0141], ["N", 0.4987, 0.3366, 0.014], ["N", 0.6695, 0.6697, 0.012], ["N", 0.827, 0.9998, 0.0145], ["N", 0.666, 0.1667, 0.0138], ["N", 0.8333, 0.4996, 0.0138], ["N", 0.9997, 0.8342, 0.0142], ["N", 0.9987, 0.3334, 0.012], ["Ga", 0.1655, 0.6673, 0.0556], ["Ga", 0.3322, 0.9998, 0.0564], ["Ga", 0.1659, 0.1658, 0.0564], ["Ga", 0.3328, 0.4996, 0.0565], ["Ga", 0.5004, 0.8333, 0.0562], ["Ga", 0.4982, 0.3338, 0.057], ["Ga", 0.668, 0.668, 0.0552], ["Ga", 0.8323, 0.9997, 0.0561], ["Ga", 0.6673, 0.1651, 0.0568], ["Ga", 0.8359, 0.5023, 0.0564], ["Ga", 0.0004, 0.8337, 0.0559], ["Ga", 0.9997, 0.3335, 0.055], ["N", 0.0, 0.5, 0.07], ["N", 0.1667, 0.8333, 0.07], ["N", 0.0, 0.0, 0.07], ["N", 0.1667, 0.3333, 0.07], ["N", 0.3333, 0.6667, 0.07], ["N", 0.3333, 0.1667, 0.07], ["N", 0.5, 0.5, 0.07], ["N", 0.6667, 0.8333, 0.07], ["N", 0.5, 0.0, 0.07], ["N", 0.6667, 0.3333, 0.07], ["N", 0.8333, 0.6667, 0.07], ["N", 0.8333, 0.1667, 0.07], ["Ga", 0.0, 0.5, 0.1124], ["Ga", 0.1667, 0.8333, 0.1124], ["Ga", 0.0, 0.0, 0.1124], ["Ga", 0.1667, 0.3333, 0.1124], ["Ga", 0.3333, 0.6667, 0.1124], ["Ga", 0.3333, 0.1667, 0.1124], ["Ga", 0.5, 0.5, 0.1124], ["Ga", 0.6667, 0.8333, 0.1124], ["Ga", 0.5, 0.0, 0.1124], ["Ga", 0.6667, 0.3333, 0.1124], ["Ga", 0.8333, 0.6667, 0.1124], ["Ga", 0.8333, 0.1667, 0.1124], ["N", 0.1667, 0.6667, 0.1262], ["N", 0.3333, 1.0, 0.1262], ["N", 0.1667, 0.1667, 0.1262], ["N", 0.3333, 0.5, 0.1262], ["N", 0.5, 0.8333, 0.1262], ["N", 0.5, 0.3333, 0.1262], ["N", 0.6667, 0.6667, 0.1262], ["N", 0.8333, 1.0, 0.1262], ["N", 0.6667, 0.1667, 0.1262], ["N", 0.8333, 0.5, 0.1262], ["N", 0.0, 0.8333, 0.1262], ["N", 1.0, 0.3333, 0.1262], ["Ga", 0.1667, 0.6667, 0.1686], ["Ga", 0.3333, 1.0, 0.1686], ["Ga", 0.1667, 0.1667, 0.1686], ["Ga", 0.3333, 0.5, 0.1686], ["Ga", 0.5, 0.8333, 0.1686], ["Ga", 0.5, 0.3333, 0.1686], ["Ga", 0.6667, 0.6667, 0.1686], ["Ga", 0.8333, 1.0, 0.1686], ["Ga", 0.6667, 0.1667, 0.1686], ["Ga", 0.8333, 0.5, 0.1686], ["Ga", 0.0, 0.8333, 0.1686], ["Ga", 1.0, 0.3333, 0.1686], ["N", 0.0, 0.5, 0.1824], ["N", 0.1667, 0.8333, 0.1824], ["N", 0.0, 0.0, 0.1824], ["N", 0.1667, 0.3333, 0.1824], ["N", 0.3333, 0.6667, 0.1824], ["N", 0.3333, 0.1667, 0.1824], ["N", 0.5, 0.5, 0.1824], ["N", 0.6667, 0.8333, 0.1824], ["N", 0.5, 0.0, 0.1824], ["N", 0.6667, 0.3333, 0.1824], ["N", 0.8333, 0.6667, 0.1824], ["N", 0.8333, 0.1667, 0.1824], ["Ga", 0.0, 0.5, 0.2247], ["Ga", 0.1667, 0.8333, 0.2247], ["Ga", 0.0, 0.0, 0.2247], ["Ga", 0.1667, 0.3333, 0.2247], ["Ga", 0.3333, 0.6667, 0.2247], ["Ga", 0.3333, 0.1667, 0.2247], ["Ga", 0.5, 0.5, 0.2247], ["Ga", 0.6667, 0.8333, 0.2247], ["Ga", 0.5, 0.0, 0.2247], ["Ga", 0.6667, 0.3333, 0.2247], ["Ga", 0.8333, 0.6667, 0.2247], ["Ga", 0.8333, 0.1667, 0.2247], ["N", 0.1667, 0.6667, 0.2386], ["N", 0.3333, 1.0, 0.2386], ["N", 0.1667, 0.1667, 0.2386], ["N", 0.3333, 0.5, 0.2386], ["N", 0.5, 0.8333, 0.2386], ["N", 0.5, 0.3333, 0.2386], ["N", 0.6667, 0.6667, 0.2386], ["N", 0.8333, 1.0, 0.2386], ["N", 0.6667, 0.1667, 0.2386], ["N", 0.8333, 0.5, 0.2386], ["N", 0.0, 0.8333, 0.2386], ["N", 1.0, 0.3333, 0.2386], ["H", 0.3333, 1.0, 0.2607], ["H", 0.1667, 0.1667, 0.2607], ["H", 0.3333, 0.5, 0.2607], ["H", 0.5, 0.8333, 0.2607], ["H", 0.6667, 0.6667, 0.2607], ["H", 0.6667, 0.1667, 0.2607], ["H", 0.8333, 0.5, 0.2607], ["H", 0.0, 0.8333, 0.2607], ["H", 1.0, 0.3333, 0.2607], ["Sc", 0.3658, 0.3211, 0.8215], ["O", 0.3739, 0.5937, 0.9121], ["O", 0.0004, 0.6712, 0.6912], ["Ga", 0.3418, 0.3338, 0.9431], ["O", 0.673, 0.0063, 0.6922], ["O", 0.9898, 0.8245, 0.7399], ["O", 0.3064, 0.7887, 0.8596], ["O", 0.8438, 0.1524, 0.6462], ["O", 0.6757, 0.3658, 0.8109], ["Sc", 0.0054, 0.3159, 0.6717], ["O", 0.1098, 0.7659, 0.7966], ["O", 0.6979, 0.1139, 0.8], ["Sc", 0.0923, 0.2112, 0.7702], ["Sc", 0.3839, 0.2028, 0.729], ["Sc", 0.9452, 0.3212, 0.8856], ["Ga", 0.972, 0.7178, 0.8238], ["O", 0.3253, 0.3221, 0.9039], ["O", 0.8223, 0.6588, 0.6457], ["O", 0.3765, 0.1736, 0.7984], ["Ga", 0.8396, 0.73, 0.875], ["Ga", 0.3484, 0.3423, 0.6624], ["Sc", 0.0316, 0.0122, 0.7178], ["Sc", 0.0026, 0.8326, 0.6659], ["O", 0.9085, 0.7177, 0.9088], ["O", 0.2547, 0.356, 0.794], ["O", 0.4924, 0.0178, 0.9614], ["Sc", 0.8613, 0.8382, 0.7733], ["O", 0.2437, 0.6111, 0.8039], ["O", 0.9812, 0.9845, 0.6444], ["O", 0.8057, 0.1311, 0.9587], ["O", 0.3425, 0.0504, 0.9031], ["O", 0.7027, 0.6763, 0.7498], ["O", 0.9977, 0.4919, 0.6467], ["Ga", 0.9219, 0.5658, 0.9254], ["O", 0.9811, 0.5899, 0.8481], ["O", 0.1833, 0.8477, 0.646], ["O", 0.1444, 0.6303, 0.7453], ["Sc", 0.7068, 0.9526, 0.8812], ["O", 0.8304, 0.3241, 0.6928], ["Ga", 0.8351, 0.9911, 0.6662], ["O", 0.7953, 0.8925, 0.815], ["O", 0.8508, 0.2925, 0.8477], ["O", 0.3346, 0.1734, 0.6469], ["O", 0.3252, 0.654, 0.9631], ["O", 0.5374, 0.6706, 0.6947], ["O", 0.8908, 0.0138, 0.7494], ["O", 0.8275, 0.5165, 0.7456], ["Ga", 0.8767, 0.2652, 0.8094], ["O", 0.3802, 0.356, 0.7005], ["Sc", 0.3847, 0.5588, 0.7864], ["Ga", 0.8336, 0.6628, 0.724], ["O", 0.7534, 0.1854, 0.7444], ["Ga", 0.512, 0.524, 0.7217], ["O", 0.5217, 0.3871, 0.7466], ["Sc", 0.7387, 0.3929, 0.8537], ["O", 0.5682, 0.9679, 0.9074], ["O", 0.3815, 0.9506, 0.8105], ["O", 0.5077, 0.4997, 0.6459], ["Sc", 0.631, 0.6529, 0.8325], ["O", 0.9567, 0.9822, 0.9627], ["O", 0.9396, 0.4218, 0.7866], ["O", 0.1867, 0.8906, 0.9599], ["Sc", 0.1791, 0.8218, 0.7258], ["Sc", 0.544, 0.1595, 0.8119], ["O", 0.3776, 0.5563, 0.7435], ["O", 0.1884, 0.1607, 0.74], ["Ga", 0.8009, 0.0793, 0.7241], ["O", 0.8344, 0.4131, 0.9003], ["O", 0.6717, 0.8272, 0.6477], ["Sc", 0.0133, 0.034, 0.8292], ["Ga", 0.2456, 0.9802, 0.7883], ["Sc", 0.4565, 0.999, 0.8726], ["Ga", 0.3373, 0.0241, 0.6691], ["Sc", 0.8253, 0.4867, 0.6718], ["O", 0.1826, 0.303, 0.962], ["O", 0.6247, 0.8289, 0.9578], ["O", 0.2978, 0.985, 0.7502], ["O", 0.8781, 0.113, 0.8965], ["O", 0.1483, 0.4924, 0.6925], ["O", 0.0916, 0.0476, 0.9144], ["Sc", 0.1712, 0.6593, 0.6691], ["Ga", 0.348, 0.0301, 0.9421], ["O", 0.0775, 0.9947, 0.7931], ["O", 0.9818, 0.1785, 0.8094], ["O", 0.0028, 0.5082, 0.9578], ["O", 0.3162, 0.8065, 0.6964], ["O", 0.7205, 0.5644, 0.8569], ["Sc", 0.1721, 0.5387, 0.9321], ["Ga", 0.3216, 0.4723, 0.8808], ["O", 0.1739, 0.9714, 0.6941], ["O", 0.1819, 0.3304, 0.6477], ["O", 0.2075, 0.1649, 0.8515], ["O", 0.8827, 0.6703, 0.9602], ["Ga", 0.6356, 0.0009, 0.9437], ["O", 0.8619, 0.8552, 0.6911], ["Sc", 0.0095, 0.8653, 0.9387], ["O", 0.0627, 0.343, 0.7447], ["Ga", 0.644, 0.1661, 0.6767], ["O", 0.061, 0.3429, 0.921], ["O", 0.3449, 0.6922, 0.647], ["O", 0.5133, 0.7625, 0.81], ["Ga", 0.356, 0.781, 0.8211], ["O", 0.7012, 0.5535, 0.6953], ["O", 0.9526, 0.1335, 0.6959], ["Ga", 0.6646, 0.9468, 0.8134], ["Sc", 0.6802, 0.4918, 0.7765], ["Sc", 0.4908, 0.8153, 0.678], ["O", 0.1103, 0.6491, 0.9091], ["O", 0.9827, 0.8518, 0.8504], ["Ga", 0.2375, 0.1356, 0.8887], ["O", 0.4288, 0.4962, 0.8502], ["O", 0.5432, 0.1906, 0.8557], ["O", 0.1553, 0.4727, 0.8723], ["O", 0.4793, 0.1399, 0.696], ["Ga", 0.659, 0.6574, 0.6676], ["Ga", 0.4775, 0.6595, 0.9443], ["Ga", 0.0931, 0.5974, 0.784], ["O", 0.4866, 0.5035, 0.9594], ["Ga", 0.2044, 0.5091, 0.7297], ["O", 0.5296, 0.5136, 0.8011], ["Ga", 0.1379, 0.6349, 0.8694], ["Sc", 0.8902, 0.3759, 0.7404], ["O", 0.8151, 0.6727, 0.8021], ["Sc", 0.9939, 0.1499, 0.9333], ["O", 0.68, 0.3173, 0.6484], ["O", 0.7032, 0.7797, 0.8744], ["O", 0.5989, 0.9681, 0.85], ["O", 0.3678, 0.1926, 0.9603], ["O", 0.4956, 0.0083, 0.65]]}, "definitions": "The barrier for holes is the channel's valence edge less the insulator's, and that for electrons is the insulator's conduction edge less the channel's. By our own rule, the glass's valence edge passes over one filled level for every 20 anions, which in oxides usually puts it 0.2 to 0.7 eV under the highest, and with nitrogen can put it further. Its conduction edge passes over up to as many empty levels that are spread over fewer than ten atoms.", "run_times": ["r²SCAN and HSE06 on the channel's crystal (4 atoms): 11 s on 16 vCPUs (Intel Xeon).", "melt, quench and vibrations of the glass with PET-MAD, 6 runs (115 atoms): 1,742 to 2,979 s each on 4 vCPUs (AMD EPYC, Intel Xeon).", "r²SCAN relaxation of the glass in the DFT code, 6 runs (115 atoms): 110 to 466 s each on 16 vCPUs (AMD EPYC, Intel Xeon).", "levels of the glass in the DFT code, once with HSE06 and twice with dielectric-dependent PBE0, 6 runs (115 atoms): 327 to 579 s each on 16 vCPUs (AMD EPYC).", "melt and quench of the insulator on the channel with PET-MAD, 10 runs (297 atoms): 629 to 1,609 s each on 16 vCPUs (AMD EPYC, Intel Xeon).", "r²SCAN relaxation of the stack in the DFT code, 10 runs (387 atoms): 337 to 1,281 s each on 16 vCPUs (Intel Xeon)."]}